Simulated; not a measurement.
{"formula": "C12H26O2", "space_group": "P2_1/c", "property": "orbital make-up of the electronic states", "method": {"name": "r²SCAN+rVV10, with Löwdin's projections of the states", "program": "our DFT code", "known_error": "In our tests on 61 crystals, our DFT code and VASP agreed within 0.05 eV on a centre and 1 point on a share nine times in ten, but another choice of orbitals often changes a share by 10 to 60% of itself, and typically moves a centre by 0.1 eV, or by 0.3 for an early metal's d and 0.7 for a metal's p."}, "notes": ["Our DFT code projects the states on free atoms' orbitals, made orthogonal by Löwdin's method, and our own script averages over energy, so counts and shares are approximate.", "A shell's centre is the mean energy of the middle 80% of its filled states, over all its element's atoms, and its marks are the means around their 10% and 90% points. Its count includes its share of the bonds, so a formally empty shell has one too.", "What a shell has below the lowest energy that is counted, as in the 2s bands of N, O and F, is left out, so its count can be short.", "Energies are from the valence-band top, and states are counted down to −12 eV. A shell may have gaps between its marks, so its centre is a mean and needn't be a level. Weight in a distant band can pull a mark far out, and the centre too.", "The shares of the highest filled and the lowest empty state are means over any states that are degenerate with them. Those within 0.3 eV can differ, since a flatter band nearby can outweigh that state.", "The rest of the states lies in shells that aren't named, such as most elements' outer s, or in no orbital, as between the atoms.", "The remaining notes are on the crystal's structure and ground state.", "In a crystal of molecules, the gap in r²SCAN+rVV10 was typically 35 to 45% narrower than by G₀W₀ in our tests."], "structure": {"cell": {"a": 4.681, "b": 5.042, "c": 24.008, "beta": 93.04}, "sites": [["C", "4e", 0.0476, -0.0051, 0.1203], ["C", "4e", 0.1349, 0.2364, 0.5979], ["C", "4e", 0.143, 0.5168, 0.3305], ["C", "4e", 0.2278, 0.2519, 0.8089], ["C", "4e", 0.3215, 0.257, 0.5481], ["C", "4e", 0.4069, 0.5108, 0.0249], ["H", "4e", 0.0575, 0.6207, 0.9139], ["H", "4e", 0.0624, 0.1191, 0.9134], ["H", "4e", 0.0304, 0.6282, 0.2969], ["H", "4e", 0.036, 0.1348, 0.2953], ["H", "4e", 0.2396, 0.6193, 0.6329], ["H", "4e", 0.2082, 0.1281, 0.0149], ["H", "4e", 0.2477, 0.124, 0.6315], ["H", "4e", 0.2138, 0.6254, 0.0131], ["H", "4e", 0.3369, 0.6292, 0.3427], ["H", "4e", 0.3408, 0.1339, 0.3422], ["H", "4e", 0.5146, 0.1282, 0.0598], ["H", "4e", 0.4756, 0.1078, 0.2521], ["H", "4e", 0.4798, 0.1261, 0.442], ["O", "4e", 0.4087, 0.2169, 0.7634]], "relaxed_in": "r²SCAN+rVV10", "starting_structure": "a measured one from the Crystallography Open Database"}, "values": {"filled_shells": {"C 2p": {"electrons_per_atom": 3.1, "centre_eV": -3.78, "lower_mark_eV": -7.8, "upper_mark_eV": -1.3}, "H 1s": {"electrons_per_atom": 0.7, "centre_eV": -4.17, "lower_mark_eV": -9.1, "upper_mark_eV": -1.3}, "O 2p": {"electrons_per_atom": 4.8, "centre_eV": -3.16, "lower_mark_eV": -7.5, "upper_mark_eV": -0.2}}, "shares_within_0.3_eV_of_the_valence_band_top_percent": {"O 2p": 71, "H 1s": 18, "C 2p": 10, "the rest": 1}, "shares_within_0.3_eV_of_the_conduction_band_bottom_percent": {"H 1s": 38, "C 2p": 27, "the rest": 34}, "shares_of_the_highest_filled_state_percent": {"O 2p": 69, "H 1s": 20, "C 2p": 10, "the rest": 1}, "shares_of_the_lowest_empty_state_percent": {"H 1s": 38, "C 2p": 29, "the rest": 33}}, "ground_state": {"method": "r²SCAN+rVV10", "program": "our DFT code", "energy_above_hull_meV_per_atom": 64, "magnetic_order": "none"}, "notes_on_the_results": {"notes": ["The remaining notes are on the crystal's structure and ground state.", "Its volume ends 10% smaller than in the measured structure from which it began. The calculation leaves out thermal and zero-point expansion."]}, "run_times": {"this_property": ["Our DFT code, r²SCAN+rVV10 single point with density of states (80 atoms, 90 k-points, 396-point k-mesh for the density of states): 1.8 min on 16 vCPUs (AMD EPYC)."]}}